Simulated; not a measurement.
{"formula": "Cr3TiTe8", "space_group": "R-3m", "property": "relaxed structure and formation energy", "method": {"name": "r²SCAN+rVV10", "program": "dft", "known_error": "On layered crystals in our tests, it missed measured formation enthalpies by 0.08 eV per atom and volumes by 1.9% on average. Its competing phases and elements may have used any of our builds. Put on one zero, their energies agreed within 0.13 meV per atom in nine of ten, but about one magnetic run in fifty ended in another state."}, "notes": ["The values with spin–orbit coupling rest on a further run, with no atom moved and the spins started along c. All the others leave it out.", "The hull is built from a list of measured and predicted phases of these elements, in the same method. Most of those were relaxed by a learned potential and then loosely by DFT, which in a few left the potential's cell as it was.", "In our tests the cohesive energies of 22 transition metals missed by 0.4 eV per atom on average, and a compound carries its elements' errors in proportion.", "The states at the Fermi level are averaged over about 0.1 eV.", "A label such as Te1 counts that element's sites, in the structure's order.", "The formation energy is relative to antiferromagnetic bcc Cr, ω-Ti (lower in r²SCAN+rVV10 than its usual form) and trigonal Te.", "Our list of phases has no other structure of this formula, so none was compared.", "r²SCAN+rVV10 can give a metal moments that are too large, or that the real one lacks, and can choose the wrong order."], "values": {"formation_energy_eV_per_atom": -0.463, "energy_above_hull_meV_per_atom": 32, "cohesive_energy_eV_per_atom": 3.48, "band_gap_eV": 0.0, "states_at_fermi_level_per_eV_per_atom": 0.37, "unenhanced_sommerfeld_coefficient_mJ_per_K2_per_mol_of_atoms": 0.87, "density_g_per_cm3": 6.28, "volume_Å3_per_atom": 26.98, "magnetic_order": "ferromagnetic", "kind_of_order_is_decided_in_this_method": true, "net_moment_μB_per_formula_unit": 7.62, "formation_energy_with_spin_orbit_eV_per_atom": -0.465, "band_gap_with_spin_orbit_eV": 0.0, "states_at_fermi_level_with_spin_orbit_per_eV_per_atom": 0.37, "dimensions_of_bonding": 2, "is_polar": false, "nearest_neighbours_Å": {"Cr–Te": 2.7, "Ti–Te": 2.75}, "neighbours": {"Cr": "6 Te (2 at 2.70 and 4 at 2.72 Å) [CrTe₆ octahedron, angles 86 to 94°]", "Ti": "6 Te at 2.75 Å [TiTe₆ octahedron]", "Te1": "3 Cr at 2.70 Å", "Te2": "2 Cr at 2.72 Å and 1 Ti at 2.75 Å"}, "shortest_distances_of_other_pairs_Å": {"Cr–Cr": 3.75, "Cr–Ti": 3.75}, "lowest_mixture_of_other_formulas": [{"formula": "Cr5Te8", "space_group": "C2/m", "share_of_atoms": 0.65, "formation_energy_eV_per_atom": -0.442, "structure_is_from": "the Materials Project"}, {"formula": "TiTe2", "space_group": "P-3m1", "share_of_atoms": 0.25, "formation_energy_eV_per_atom": -0.83, "structure_is_from": "the Materials Project"}, {"formula": "Te", "share_of_atoms": 0.1}], "energy_above_that_mixture_meV_per_atom": 32}, "structure": {"cell": {"a": 7.504, "c": 19.915}, "sites": [["Cr", "9d", 0.5, 0, 0.5], ["Ti", "3b", 0, 0, 0.5], ["Te", "6c", 0, 0, 0.2476], ["Te", "18h", 0.1644, 0.8356, 0.0835]], "relaxed_in": "r²SCAN+rVV10", "before_relaxation": {"source": "a calculated one from the Alexandria database", "space_group": "R-3m", "cell": {"a": 7.426, "c": 21.178}, "sites": [["Cr", "9d", 0.5, 0, 0.5], ["Ti", "3b", 0, 0, 0.5], ["Te", "6c", 0, 0, 0.2441], ["Te", "18h", 0.1634, 0.8366, 0.0866]]}}, "notes_on_the_results": {"notes": ["DFT reaches this structure both by itself and after a learned potential has taken the relaxation's first steps. No distortion of lower symmetry was looked for, except any that an order of spins or orbitals brings, so the crystal may be unstable against one.", "Through its 6 Te, Cr shares edges with 4 Cr and 2 Ti. Through its 6 Te, Ti shares edges with 6 Cr.", "The strongest bonds, judged by their lengths, form layers, and the shortest contact between those is Te–Te at 3.95 Å.", "The relaxed crystal is itself among the listed phases, one from Alexandria."]}, "run_times": {"relaxation_and_ground_state": ["The learned potential PET-OMat, first guess at the structure, which DFT may not use (12 atoms): 8 s on 4 vCPUs (Intel Xeon).", "r²SCAN+rVV10 single point, 5 runs (12 atoms): from 13 s (100 k-points, light settings) to 41 s (256 k-points, spin-polarised, light settings) on 4 vCPUs (Intel Xeon), summing to 2.0 min.", "r²SCAN+rVV10 single point, 8 runs (spin-polarised, light settings): from 7 s (12 atoms, 128 k-points) to 1.8 min (48 atoms, 64 k-points) on 16 vCPUs, summing to 6.2 min.", "r²SCAN+rVV10 relaxation, 4 runs (spin-polarised): from 24 s (12 atoms, 100 k-points, 10 steps) to 79 s (24 atoms, 200 k-points, 5 steps) on 16 vCPUs, summing to 2.7 min.", "r²SCAN+rVV10 relaxation, 2 runs (12 atoms, 4×4×4 k-mesh, spin-polarised): 25 s (2 steps) and 56 s (6 steps) on 4 vCPUs (Intel Xeon 6975P-C).", "r²SCAN+rVV10 relaxation (12 atoms, 400 k-points, spin-polarised, 5 steps): 5 s on one H100 GPU.", "r²SCAN+rVV10 single point with band energies (12 atoms, 400 k-points, bands at 101 k-points, spin-polarised): 96 s on 4 vCPUs (Intel Xeon Platinum 8488C).", "r²SCAN+rVV10 single point with density of states (12 atoms, 4×4×4 k-mesh, 8×8×8 k-mesh for the density of states, spin-polarised): 53 s on 4 vCPUs (Intel Xeon Platinum 8488C).", "r²SCAN+rVV10+SOC single point with density of states (12 atoms, 4×4×4 k-mesh, 8×8×8 k-mesh for the density of states): 5 s on one H100 GPU.", "Together these used 2.8 vCPU-hours and 10 s of an H100."]}}